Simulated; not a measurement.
{"formula": "HgCdS2", "space_group": "P3m1", "property": "phonon spectrum", "method": {"name": "harmonic phonons by finite displacements in r²SCAN+rVV10", "program": "The DFT code for the forces and phonopy 4.13 for the dynamical matrices, with our own scripts for the force constants, their interpolation and the sums", "known_error": "In our tests of r²SCAN on insulators without moments, the highest optical frequency at Γ, without any longitudinal shift, was typically 1.3% from the measured one (91 crystals) and the entropy at 298 K 1.2% (62), with nine in ten within about 6 and 4%, but one soft polar mode was 30% too low. Those tests had phonopy's usual interpolation, and not this one, which hasn't been tested against measurement. It's least sure for the softest sound waves, which it can make too stiff or too soft, and so for the displacements, above all in layers, chains or molecules."}, "notes": ["The force constants are from frozen waves at 8 distinct wavevectors, on a superlattice that is at least 13 Å across.", "The LO–TO splitting is from Born charges and ε∞ found by perturbation theory with r²SCAN.", "The optical frequencies at Γ are without the shift of the longitudinal modes.", "The sums over the modes are given whether or not the crystal survives to each temperature, and leave out anharmonicity and thermal expansion.", "An instability between the calculated wavevectors could be missed, as could a weak one to a uniform strain.", "The Debye temperature is that of a Debye spectrum with the same mean frequency, and can lie far from the usual one, which rests on the sound waves.", "The values leave out spin–orbit coupling.", "The remaining notes are on the crystal's structure and ground state.", "Without spin–orbit coupling, a narrow gap in r²SCAN+rVV10 of a compound of Sb, Te, Hg or Tl can be too wide as well as too narrow."], "structure": {"cell": {"a": 4.159, "c": 6.765}, "sites": [["Hg", "1a", 0, 0, 0], ["Cd", "1b", "1/3", "2/3", 0.497], ["S", "1a", 0, 0, 0.378], ["S", "1b", "1/3", "2/3", 0.8727]], "relaxed_in": "r²SCAN+rVV10", "starting_structure": "a calculated one, made by putting other elements into a structure from the Materials Project or the Crystallography Open Database and relaxing it with the learned potential PET-OMat"}, "values": {"has_imaginary_modes": false, "highest_frequency_cm-1": 298, "optical_frequencies_at_gamma_cm-1": [27, 27, 108, 193, 193, 203, 248, 248, 296], "highest_longitudinal_frequency_at_gamma_cm-1": 297, "frequencies_at_zone_boundary_cm-1": {"M": [18, 36, 43, 54, 99, 130, 234, 245, 272, 273, 281, 297], "A": [21, 21, 31, 31, 71, 98, 196, 196, 245, 245, 274, 291], "L": [21, 24, 38, 47, 107, 133, 240, 247, 263, 267, 286, 294]}, "dispersion_cm-1": {"(ζ, 0, 0)": {"ζ = 0": [0, 0, 0, 27, 29, 108, 193, 203, 227, 248, 277, 296], "ζ = 1/8*": [16, 17, 32, 34, 48, 107, 203, 208, 239, 253, 280, 295], "ζ = 1/4*": [21, 29, 40, 49, 79, 111, 221, 221, 260, 263, 284, 293], "ζ = 3/8*": [20, 34, 43, 53, 95, 123, 231, 237, 270, 274, 279, 296], "ζ = 1/2": [18, 36, 43, 54, 99, 130, 234, 245, 272, 273, 281, 297]}, "(ζ, ζ, 0)": {"ζ = 0": [0, 0, 0, 27, 29, 108, 193, 203, 227, 248, 277, 296], "ζ = 1/6": [26, 31, 48, 50, 84, 113, 225, 230, 262, 268, 284, 292], "ζ = 1/4*": [27, 35, 53, 61, 97, 124, 245, 251, 270, 273, 283, 295], "ζ = 1/3": [32, 35, 54, 68, 99, 125, 257, 265, 266, 270, 282, 298], "ζ = 1/2": [18, 36, 43, 54, 99, 130, 234, 245, 272, 273, 281, 297]}, "(0, 0, ζ)": {"ζ = 0": [0, 0, 0, 27, 27, 110, 193, 193, 248, 248, 270, 297], "ζ = 1/8*": [8, 8, 25, 28, 28, 109, 193, 193, 247, 247, 270, 296], "ζ = 1/4*": [14, 14, 29, 29, 47, 106, 194, 194, 247, 247, 272, 294], "ζ = 3/8*": [19, 19, 30, 30, 63, 101, 195, 195, 246, 246, 273, 292], "ζ = 1/2": [21, 21, 31, 31, 71, 98, 196, 196, 245, 245, 274, 291]}}, "density_of_states": {"bin_width_cm-1": 20, "percent_of_modes": [1, 18, 13, 3, 4, 6, 5, 0, 0, 0, 2, 7, 11, 16, 14]}, "mean_frequency_cm-1": 161, "mean_frequency_by_element_cm-1": {"Hg": 56, "Cd": 98, "S": 245}, "debye_temperature_of_the_mean_frequency_K": 309, "widest_gap_cm-1": 60, "branch_groups": [{"branches": 6, "range_cm-1": [0, 133], "kinetic_energy_percent": {"Hg": 48, "Cd": 44}}, {"branches": 6, "range_cm-1": [193, 298], "kinetic_energy_percent": {"S": 92}}], "zero_point_energy_meV_per_atom": 30.0, "vibrational_free_energy_meV_per_atom": {"50 K": 28, "100 K": 20, "200 K": -6, "298 K": -43, "600 K": -199, "1000 K": -465}, "vibrational_entropy_J_per_K_mol_atoms": {"50 K": 9.7, "100 K": 18.5, "200 K": 31.6, "298 K": 40.6, "600 K": 57.4, "1000 K": 70.0}, "isochoric_heat_capacity_J_per_K_mol_atoms": {"50 K": 10.0, "100 K": 15.8, "200 K": 21.6, "298 K": 23.3, "600 K": 24.5, "1000 K": 24.8}, "isochoric_specific_heat_at_298_K_J_per_g_K": 0.247, "mean_on_site_force_constant_N_per_m": {"Hg": 70, "Cd": 96, "S": 121}, "rms_displacement_along_one_axis_at_298_K_Å": {"Hg": 0.19, "Cd": 0.145, "S": 0.136}, "rms_displacement_along_one_axis_at_0_K_Å": {"Hg": 0.049, "Cd": 0.048, "S": 0.054}, "rms_displacement_by_axis_at_298_K_Å": {"Hg": {"c": 0.186, "perpendicular to c": 0.191}, "Cd": {"c": 0.151, "perpendicular to c": 0.141}, "S": {"c": 0.136, "perpendicular to c": 0.136}}}, "ground_state": {"method": "r²SCAN+rVV10", "program": "dft", "energy_above_hull_meV_per_atom": 25, "magnetic_order": "none"}, "notes_on_the_results": {"notes": ["For the interpolation, each force constant, apart from the dipoles' part, which is summed by Ewald's method, is shared among its pair's periodic images, with weights that fall as the seventh power of their distance, and the shares are then adjusted to meet Born and Huang's conditions of rotational invariance and zero stress. That leaves the modes at the superlattice's own wavevectors as they were calculated.", "The zone's boundary is listed only where a wave doubles the cell. The softest mode there has 92% of its kinetic energy on Hg, and moves the atoms mostly perpendicular to c. Hg moves furthest.", "The dispersion's lines are in the reciprocal axes of the conventional cell, and run from Γ up to the wave that doubles the primitive cell. A point with * is interpolated, which is least sure for the lowest branches, and can make a real mode imaginary, or an imaginary one real. At ζ = 0 the longitudinal modes have their shift for that direction."]}, "run_times": {"this_property": ["r²SCAN+rVV10 single point (4 atoms, 648 k-points): 21 s on 4 vCPUs (Intel Xeon).", "r²SCAN+rVV10 single point, 46 runs: from 11 s (4 atoms, 648 k-points) to 3.5 min (24 atoms, 108 k-points) on 16 vCPUs, summing to 30 min.", "r²SCAN DFPT permittivity and Born charges with their ground state (4 atoms, 450 k-points, further k-points of its own for the field's response): 26 s on 4 vCPUs (AMD EPYC 9R45).", "phonopy, phonon spectrum and thermal properties from given force constants (4 atoms): 2 s on 4 vCPUs (AMD EPYC).", "phonopy, phonon spectrum and thermal properties from given force constants (4 atoms): 3 s on 1 vCPU (Intel Xeon).", "phonopy, phonon density of states from given force constants (4 atoms): 1 s on 1 vCPU (Intel Xeon).", "phonopy, phonon dispersion from given force constants (4 atoms): 1 s on 1 vCPU (Intel Xeon).", "Together these used 8.1 vCPU-hours."]}}